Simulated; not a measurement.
{"formula": "AuSn4", "space_group": "Ccce", "property": "surface energy and work function", "of": {"face": "(0 0 1)", "termination": "2 Sn, with Au at 1.08 Å beneath it as cut"}, "method": {"name": "r²SCAN on a slab", "program": "dft", "known_error": "In our r²SCAN tests, work functions were 0.2 eV too low on average and up to 0.7 (37 faces of 16 crystals), and five elements' mean surface energies within 21% of measurement; compounds' are untested."}, "notes": ["The surface stress is rough: in our test on one face of a metal, it went from 0.8 to 1.9 N/m with the mesh and the thickness.", "The cut breaks 25.7 Sn–Sn (3.46 to 3.48 Å) and 10.3 Au–Sn (2.89 Å) bonds per nm², for the two new faces together.", "The slab is bare and stoichiometric. A learned potential (PET-OMat) chose its cut and starting positions, from which r²SCAN relaxed it. A reconstruction may have been missed, and no other thickness was tried.", "The values leave out spin–orbit coupling.", "The remaining notes are on the crystal's structure and ground state.", "r²SCAN puts grey tin, the reference for Sn, about 0.1 eV per atom too far below white tin, the metal (against the real difference in Mehl et al., arXiv:2010.07168). So a metal's formation energy can be about 0.1 eV too high for each Sn atom, as our fit to measured intermetallics also finds, with a wide scatter. That changes its energy above the hull only where elemental Sn is a competing phase."], "values": {"surface_energy_J_per_m2": 0.47, "work_function_eV": 4.26, "tensile_surface_stress_averaged_over_directions_N_per_m": 0.1, "outer_atoms_move_out_from_slab_middle_A": {"Sn": -0.16}}, "structure": {"origin_choice": 2, "cell": {"a": 6.574, "b": 11.858, "c": 6.539}, "sites": [["Au", "4a", 0, 0.25, 0.25], ["Sn", "16i", 0.1649, 0.1194, 0.5852]], "relaxed_in": "r²SCAN", "starting_structure": "a calculated one from the Materials Project", "slab": {"atoms": 20, "thickness_A": 13.1, "surface_cell": {"a": 6.57, "b": 6.78, "gamma": 119.0}}}, "ground_state": {"method": "r²SCAN", "program": "dft", "energy_above_hull_meV_per_atom": 85, "magnetic_order": "none"}, "run_times": {"this_property": ["The learned potential PET-OMat, first guess at the structure, which DFT may not use (10 atoms): 9 s on 4 vCPUs (AMD EPYC).", "The learned potential PET-OMat, screening and relaxations of candidate slabs, 3 runs (at most 112 atoms): from 75 s (1 face) to 8.0 min (14 faces) on 16 vCPUs (AMD EPYC), summing to 11 min.", "r²SCAN relaxation in a fixed cell, 4 runs (36 k-points, cell with vacuum): from 2.2 min (20 atoms, 4 steps) to 12 min (30 atoms, 11 steps) on 16 vCPUs (AMD EPYC), summing to 29 min.", "r²SCAN single point, 7 runs: from 21 s (10 atoms, 720 k-points) to 1.8 min (30 atoms, 72 k-points, cell with vacuum) on 16 vCPUs (AMD EPYC), summing to 6.4 min.", "Together these used 12 vCPU-hours.", "These runs were for 4 cuts of its faces together."]}}